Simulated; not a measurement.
{"formula": "Tl3MnCl6", "space_group": "P-1", "property": "electric field gradients and quadrupole couplings", "method": {"name": "r²SCAN+U+rVV10 (U = 1.7 eV on Mn)", "program": "dft", "known_error": "In our tests on 74 crystals, none a known magnet or with a U, 83 quadrupole couplings lay typically 10% from the measured ones, but small ones can be far off, and in four salts with nearly degenerate d orbitals Fe's Mössbauer splittings were mostly 1.6 to 3 times too large."}, "notes": ["The gradients are for atoms at rest. Vzz is the tensor's principal value of largest size. A coupling is the size of eQVzz/h, for the isotope's tabulated quadrupole moment Q (Stone, IAEA, INDC(NDS)-0833, 2021). A site's number counts its element's sites in the structure's order.", "Spin–orbit coupling is left out, which can move the gradients at and beside Tl. In our tests it moved some heavy elements' by next to nothing, and Bi's in Bi₂Se₃ by over half.", "The gradients are those of the magnetic state, whose order, uneven filling of the orbitals or slight distortion can give a site a gradient or an asymmetry that the structure's symmetry forbids. Where it makes a site's atoms differ, the largest is given. An NQR line leaves out the hyperfine field of that order, which would split it.", "The remaining notes are on the crystal's structure and ground state.", "In our tests on five chlorides and bromides, the gap in r²SCAN with a U was up to 1.5 eV too narrow.", "r²SCAN+U+rVV10 can choose the wrong magnetic order, or give one to a crystal that really has none."], "caution": "Some of these results are doubtful; see the notes after them.", "structure": {"cell": {"a": 6.933, "b": 12.733, "c": 13.084, "alpha": 72.78, "beta": 88.66, "gamma": 88.82}, "sites": [["Tl", "1a", 0, 0, 0], ["Tl", "1e", 0.5, 0.5, 0], ["Tl", "1f", 0.5, 0, 0.5], ["Tl", "1g", 0, 0.5, 0.5], ["Tl", "2i", 0.0074, 0.1552, 0.596], ["Tl", "2i", 0.0362, 0.6708, 0.0787], ["Tl", "2i", 0.4646, 0.3987, 0.33], ["Tl", "2i", 0.4656, 0.9279, 0.8446], ["Mn", "2i", 0.0117, 0.7492, 0.746], ["Mn", "2i", 0.4764, 0.2623, 0.7435], ["Cl", "2i", 0.0847, 0.6404, 0.6079], ["Cl", "2i", 0.0953, 0.1349, 0.1454], ["Cl", "2i", 0.1512, 0.4137, 0.146], ["Cl", "2i", 0.1812, 0.1591, 0.8043], ["Cl", "2i", 0.1948, 0.917, 0.6114], ["Cl", "2i", 0.2065, 0.6286, 0.3334], ["Cl", "2i", 0.2855, 0.1574, 0.3774], ["Cl", "2i", 0.3059, 0.3849, 0.5696], ["Cl", "2i", 0.3178, 0.7008, 0.836], ["Cl", "2i", 0.3469, 0.8556, 0.1047], ["Cl", "2i", 0.3734, 0.3966, 0.8324], ["Cl", "2i", 0.4476, 0.8705, 0.3744]], "relaxed_in": "r²SCAN+U+rVV10 (U = 1.7 eV on Mn)", "starting_structure": "a calculated one from the Alexandria database"}, "values": {"sites": {"Tl1": {"Vzz_1e21_V_per_m2": 6.52, "asymmetry": 0.74}, "Tl2": {"Vzz_1e21_V_per_m2": 5.89, "asymmetry": 0.91}, "Tl3": {"Vzz_1e21_V_per_m2": 8.15, "asymmetry": 0.55}, "Tl4": {"Vzz_1e21_V_per_m2": -11.1, "asymmetry": 0.41}, "Tl5": {"Vzz_1e21_V_per_m2": -7.85, "asymmetry": 0.61}, "Tl6": {"Vzz_1e21_V_per_m2": 4.42, "asymmetry": 0.85}, "Tl7": {"Vzz_1e21_V_per_m2": -5.05, "asymmetry": 0.78}, "Tl8": {"Vzz_1e21_V_per_m2": -5.84, "asymmetry": 0.87}, "Mn1": {"Vzz_1e21_V_per_m2": 1.38, "asymmetry": 0.55, "isotope": "55Mn", "quadrupole_coupling_size_MHz": 11.0, "highest_NQR_line_MHz": 3.14}, "Mn2": {"Vzz_1e21_V_per_m2": 0.95, "asymmetry": 0.47, "isotope": "55Mn", "quadrupole_coupling_size_MHz": 7.6, "highest_NQR_line_MHz": 2.19}, "Cl1": {"Vzz_1e21_V_per_m2": 14.5, "asymmetry": 0.17, "Vzz_axis": "towards a neighbouring Tl", "isotope": "35Cl", "quadrupole_coupling_size_MHz": 28.7, "highest_NQR_line_MHz": 14.4}, "Cl2": {"Vzz_1e21_V_per_m2": 6.36, "asymmetry": 0.38, "Vzz_axis": "towards a neighbouring Mn", "isotope": "35Cl", "quadrupole_coupling_size_MHz": 12.6, "highest_NQR_line_MHz": 6.44}, "Cl3": {"Vzz_1e21_V_per_m2": 7.01, "asymmetry": 0.36, "Vzz_axis": "towards a neighbouring Mn", "isotope": "35Cl", "quadrupole_coupling_size_MHz": 13.9, "highest_NQR_line_MHz": 7.08}, "Cl4": {"Vzz_1e21_V_per_m2": 5.14, "asymmetry": 0.3, "Vzz_axis": "at 13° to its shortest bond (to Mn)", "isotope": "35Cl", "quadrupole_coupling_size_MHz": 10.2, "highest_NQR_line_MHz": 5.15}, "Cl5": {"Vzz_1e21_V_per_m2": 15.9, "asymmetry": 0.13, "Vzz_axis": "towards a neighbouring Tl", "isotope": "35Cl", "quadrupole_coupling_size_MHz": 31.5, "highest_NQR_line_MHz": 15.8}, "Cl6": {"Vzz_1e21_V_per_m2": 13.9, "asymmetry": 0.08, "Vzz_axis": "towards a neighbouring Tl", "isotope": "35Cl", "quadrupole_coupling_size_MHz": 27.5, "highest_NQR_line_MHz": 13.8}, "Cl7": {"Vzz_1e21_V_per_m2": 16.2, "asymmetry": 0.05, "Vzz_axis": "towards a neighbouring Tl", "isotope": "35Cl", "quadrupole_coupling_size_MHz": 32.1, "highest_NQR_line_MHz": 16.0}, "Cl8": {"Vzz_1e21_V_per_m2": 17.3, "asymmetry": 0.1, "Vzz_axis": "towards a neighbouring Tl", "isotope": "35Cl", "quadrupole_coupling_size_MHz": 34.2, "highest_NQR_line_MHz": 17.1}, "Cl9": {"Vzz_1e21_V_per_m2": 5.45, "asymmetry": 0.43, "Vzz_axis": "towards a neighbouring Mn", "isotope": "35Cl", "quadrupole_coupling_size_MHz": 10.8, "highest_NQR_line_MHz": 5.54}, "Cl10": {"Vzz_1e21_V_per_m2": 7.11, "asymmetry": 0.38, "Vzz_axis": "towards a neighbouring Mn", "isotope": "35Cl", "quadrupole_coupling_size_MHz": 14.1, "highest_NQR_line_MHz": 7.19}, "Cl11": {"Vzz_1e21_V_per_m2": 5.41, "asymmetry": 0.78, "Vzz_axis": "towards a neighbouring Mn", "isotope": "35Cl", "quadrupole_coupling_size_MHz": 10.7, "highest_NQR_line_MHz": 5.86}, "Cl12": {"Vzz_1e21_V_per_m2": 13.8, "asymmetry": 0.11, "Vzz_axis": "towards a neighbouring Tl", "isotope": "35Cl", "quadrupole_coupling_size_MHz": 27.3, "highest_NQR_line_MHz": 13.7}}}, "ground_state": {"method": "r²SCAN+U+rVV10", "program": "dft", "energy_above_hull_meV_per_atom": 49, "magnetic_order": "antiferromagnetic"}, "notes_on_the_results": {"notes": ["By Löwdin's projections, Cl5's p orbital along the axis of Vzz holds 1.66 electrons, and the two across it 1.89 each on average; Cl7's p orbital along the axis of Vzz holds 1.66 electrons, and the two across it 1.89 each on average; Cl8's p orbital along the axis of Vzz holds 1.64 electrons, and the two across it 1.90 each on average. These counts move charge from anions to cations, so they compare only between sites with like neighbours, and to about 0.03 electron. In our tests such counts followed large changes of a gradient, but not always those of about 10%.", "We haven't compared a gradient at Tl1, Tl2, Tl3, Tl4, Tl5, Tl6, Tl7 and Tl8 with measurement, so the known error doesn't cover it.", "Where the asymmetry is near 1, Vzz's sign and axis say little.", "The remaining notes are on the crystal's structure and ground state.", "The crystal's relaxation began in space group P2_1/c with 20 atoms in the primitive cell, and didn't keep that symmetry.", "Against the structure on which the magnetic orders were first compared, the lowest one's relaxation strains the crystal by up to 2.9% and shifts atoms by up to 0.52 Å.", "The electrons with a U may settle in several states, and this is the lowest that a search found in this cell.", "The ground state's band edges weren't searched for again with spin–orbit coupling, so its gap with that may be too wide."]}, "run_times": {"this_property": ["r²SCAN+U+rVV10 single point with electric field gradients (80 atoms, 48 k-points, spin-polarised): 6.5 min on 32 vCPUs (Intel Xeon).", "r²SCAN+U+rVV10 single point (80 atoms, 48 k-points, spin-polarised): 9.1 min on 32 vCPUs (Intel Xeon).", "Together these used 8.4 vCPU-hours."]}}